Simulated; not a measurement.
{"formula": "Ag6Se2F", "space_group": "C2/m", "property": "electric field gradients and quadrupole couplings", "method": {"name": "r²SCAN", "program": "dft", "known_error": "In our tests on 74 crystals, 83 quadrupole couplings of various elements lay typically 10% from the measured ones, and within 25% four times in five, though small ones can be far off."}, "notes": ["The gradients are for atoms at rest. Vzz is the tensor's principal value of largest size. A site's number counts its element's sites in the structure's order."], "caution": "Some of these results are doubtful; see the notes after them.", "values": {"sites": {"Ag1": {"Vzz_1e21_V_per_m2": -2.06, "asymmetry": 0.91, "Vzz_axis": "at 55° to its shortest bond (to F)"}, "Ag2": {"Vzz_1e21_V_per_m2": -3.06, "asymmetry": 0.76, "Vzz_axis": "at 46° to its shortest bond (to Se)"}, "Ag3": {"Vzz_1e21_V_per_m2": 4.94, "asymmetry": 0.23, "Vzz_axis": "at 69° to its shortest bond (to F)"}, "Se": {"Vzz_1e21_V_per_m2": 10.9, "asymmetry": 0.69}, "F": {"Vzz_1e21_V_per_m2": -5.67, "asymmetry": 0.26}}}, "structure": {"cell": {"a": 9.878, "b": 3.996, "c": 8.2, "beta": 96.25}, "sites": [["Ag", "4i", 0.0357, 0, 0.3213], ["Ag", "4i", 0.3585, 0, 0.4376], ["Ag", "4i", 0.371, 0, 0.0845], ["Se", "4i", 0.2777, 0, 0.7581], ["F", "2a", 0, 0, 0]], "relaxed_in": "r²SCAN", "starting_structure": "a calculated one from the Alexandria database"}, "ground_state": {"method": "r²SCAN", "program": "dft", "energy_above_hull_meV_per_atom": 56, "magnetic_order": "none"}, "notes_on_the_results": {"notes": ["By Löwdin's projections, Ag1's d orbitals hold 9.89 electrons, and dxy + dx²−y² − (dxz + dyz)/2 − dz² is +0.01, with z along the axis of Vzz; Ag2's d orbitals hold 9.88 electrons, and dxy + dx²−y² − (dxz + dyz)/2 − dz² is +0.01, with z along the axis of Vzz; Ag3's d orbitals hold 9.90 electrons, and dxy + dx²−y² − (dxz + dyz)/2 − dz² is 0.00, with z along the axis of Vzz. These counts move charge from anions to cations, so they compare only between sites with like neighbours, and to about 0.03 electron. A positive imbalance makes Vzz more positive, but uneven p orbitals, which aren't counted, often outweigh it.", "At Se and F, a coarser mesh of k-points may change the gradient by up to a quarter, or by 0.04 × 10²¹ V/m² where it is small.", "Where the asymmetry is near 1, Vzz's sign and axis say little."]}, "run_times": {"this_property": ["r²SCAN single point with electric field gradients, 2 runs (9 atoms): 18 s (1,280 k-points) and 27 s (2,420 k-points) on 16 vCPUs (AMD EPYC).", "r²SCAN single point (9 atoms, 588 k-points): 16 s on 16 vCPUs (Intel Xeon).", "Together these used 16 vCPU-minutes."]}}